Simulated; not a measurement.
{"series": "Loss of NH2 from MCp2(NH2) as a radical, in the gas", "what_changes": "the central atom, M", "about": "These values are gathered from the members' own records, and the series may have further members that aren't given here. A pair of members is compared in the methods that have both. The methods disagree on it if two put it in opposite orders, each by more than any stated margin, and it's otherwise too close to tell if one is within that margin. Signs are counted likewise. A percentage is null where the mean size is within the margin. Agreement between methods doesn't show that they're right.", "quantities": [{"quantity": "the reaction's enthalpy at 298 K, in kJ/mol", "methods_and_checks": ["Single points, in Gaussian bases, on PBE0-D3(BJ) structures, with shared vibrational and spin–orbit terms. CCSD(T) is in a triple-zeta basis, with MP2's correction to quadruple zeta. A member may never have been made. The check that follows covers only the members that are marked as within it. On 30 measured transition metals' bond enthalpies (nearly all to F, Cl or methyl, and none of them to Zr or Hf), ωB97M-V is off by a mean of 18 kJ/mol (4.8%), and passes the marks that were set beforehand."], "members": [{"member": "ScCp2(NH2)", "ωB97M-V": 386.5, "PBE0-D3(BJ)": 376.1, "r²SCAN-D4": 380.9, "ωB97M(2)": 402.9, "CCSD(T)": 403.0}, {"member": "YCp2(NH2)", "note": "The DFT code warned of YCp2 in CCSD(T) (large singles), so that method's value is less sure.", "ωB97M-V": 427.5, "PBE0-D3(BJ)": 406.8, "r²SCAN-D4": 404.8, "ωB97M(2)": 417.9, "CCSD(T)": 421.3}, {"member": "LaCp2(NH2)", "note": "CCSD(T) is unsure for LaCp2, whose T1 diagnostic is 0.070.", "ωB97M-V": 404.5, "PBE0-D3(BJ)": 379.2, "r²SCAN-D4": 373.3, "ωB97M(2)": 394.6, "CCSD(T)": 398.2}], "agreement": {"margin": 4.0, "all methods": {"on_each_member's_sign": {"agree": 3, "disagree": 0}, "on_each_pair's_order": {"agree": 2, "disagree": 1}}, "PBE0-D3(BJ) against ωB97M-V": {"on_each_member's_sign": {"agree": 3, "disagree": 0}, "on_each_pair's_order": {"agree": 2, "disagree": 0, "too_close_to_tell": 1}, "mean_difference": -18.8, "mean_absolute_difference_as_percent_of_the_mean_size": 4.6, "mean_absolute_difference_in_changes_between_members_as_percent_of_their_mean_size": 36.3}, "r²SCAN-D4 against ωB97M-V": {"on_each_member's_sign": {"agree": 3, "disagree": 0}, "on_each_pair's_order": {"agree": 2, "disagree": 1}, "mean_difference": -19.8, "mean_absolute_difference_as_percent_of_the_mean_size": 4.9, "mean_absolute_difference_in_changes_between_members_as_percent_of_their_mean_size": 62.4}, "ωB97M(2) against ωB97M-V": {"on_each_member's_sign": {"agree": 3, "disagree": 0}, "on_each_pair's_order": {"agree": 2, "disagree": 1}, "mean_difference": -1.03, "mean_absolute_difference_as_percent_of_the_mean_size": 2.9, "mean_absolute_difference_in_changes_between_members_as_percent_of_their_mean_size": 64.1}, "CCSD(T) against ωB97M-V": {"on_each_member's_sign": {"agree": 3, "disagree": 0}, "on_each_pair's_order": {"agree": 2, "disagree": 1}, "mean_difference": 1.33, "mean_absolute_difference_as_percent_of_the_mean_size": 2.4, "mean_absolute_difference_in_changes_between_members_as_percent_of_their_mean_size": 55.6}}}, {"quantity": "the length of the bond that breaks, in Å", "methods_and_checks": ["Relaxed in PBE0-D3(BJ), in the DFT code. On 33 measured gas-phase bond lengths, PBE0-D3(BJ) is off by a mean of 0.009 Å (0.5%), and passes the marks that were set beforehand."], "members": [{"member": "ScCp2(NH2)", "PBE0-D3(BJ)": 2.002}, {"member": "YCp2(NH2)", "PBE0-D3(BJ)": 2.149}, {"member": "LaCp2(NH2)", "PBE0-D3(BJ)": 2.268}]}]}